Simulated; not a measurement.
{"formula": "La3SbPN", "space_group": "P2_1/m", "property": "relaxed structure and formation energy", "method": {"name": "r²SCAN+rVV10", "program": "dft"}, "notes": ["A learned potential took the relaxation's first steps, and DFT finished it. No distortion of lower symmetry was looked for, except any that an order of spins or orbitals brings, so the crystal may be unstable against one.", "The values with spin–orbit coupling rest on a further run, with no atom moved. All the others leave it out.", "The hull is built from a list of measured and predicted phases of these elements, in the same method. Most of those were relaxed by a learned potential and then loosely by DFT, which in a few left the potential's cell as it was.", "A label such as La1 counts that element's sites, in the structure's order.", "Our list of phases has no other structure of this formula, so none was compared."], "caution": "Some of these results are doubtful; see the notes after them.", "values": {"formation_energy_eV_per_atom": -1.57, "energy_above_hull_meV_per_atom": 108, "cohesive_energy_eV_per_atom": 5.54, "band_gap_eV": 0.0, "states_at_fermi_level_per_eV_per_atom": 0.014, "unenhanced_sommerfeld_coefficient_mJ_per_K2_per_mol_of_atoms": 0.03, "density_g_per_cm3": 5.35, "volume_Å3_per_atom": 30.17, "magnetic_order": "none", "formation_energy_with_spin_orbit_eV_per_atom": -1.573, "band_gap_with_spin_orbit_eV": 0.0, "states_at_fermi_level_with_spin_orbit_per_eV_per_atom": 0.016, "dimensions_of_bonding": 3, "is_polar": false, "nearest_neighbours_Å": {"La–N": 2.24, "La–P": 2.86, "La–Sb": 3.23}, "neighbours": {"La1": "3 P (1 at 2.86 and 2 at 2.98 Å) and 2 Sb at 3.23 Å [LaP₃, with angles of 89 and 94°]", "La2": "3 N (1 at 2.32 and 2 at 2.46 Å), 1 P at 3.21 Å, 2 Sb at 3.60 Å and 5 La (2 at 3.62, 1 at 3.73 and 2 at 3.89 Å)", "La3": "1 N at 2.24 Å, 2 P at 3.03 Å, 3 Sb (2 at 3.38 and 1 at 3.63 Å) and 3 La (1 at 3.73 and 2 at 3.89 Å)", "Sb": "7 La at 3.23 to 3.63 Å", "P": "6 La at 2.86 to 3.21 Å [PLa₆ octahedron, uneven bonds, angles 77 to 97°]", "N": "4 La (1 at 2.24, 1 at 2.32 and 2 at 2.46 Å)"}, "lowest_mixture_of_other_formulas": [{"formula": "La2SbN", "space_group": "P4/nmm", "share_of_atoms": 0.667, "formation_energy_eV_per_atom": -1.608, "structure_is_by_analogy": true}, {"formula": "LaP", "space_group": "Fm-3m", "share_of_atoms": 0.333, "formation_energy_eV_per_atom": -1.819, "structure_is_from": "the Materials Project"}], "energy_above_that_mixture_meV_per_atom": 108}, "structure": {"cell": {"a": 8.944, "b": 4.352, "c": 9.566, "beta": 103.56}, "sites": [["La", "2e", 0.0646, 0.25, 0.3372], ["La", "2e", 0.334, 0.25, 0.9772], ["La", "2e", 0.6023, 0.25, 0.3409], ["Sb", "2e", 0.6945, 0.25, 0.7307], ["P", "2e", 0.1582, 0.25, 0.644], ["N", "2e", 0.5893, 0.25, 0.1045]], "relaxed_in": "r²SCAN+rVV10", "before_relaxation": {"source": "a calculated one from the Alexandria database", "space_group": "P2_1/m", "cell": {"a": 9.02, "b": 4.343, "c": 9.641, "beta": 103.02}, "sites": [["La", "2e", 0.0695, 0.25, 0.3424], ["La", "2e", 0.3356, 0.25, 0.9788], ["La", "2e", 0.6056, 0.25, 0.3393], ["Sb", "2e", 0.6898, 0.25, 0.7264], ["P", "2e", 0.1551, 0.25, 0.6473], ["N", "2e", 0.5881, 0.25, 0.1033]]}}, "notes_on_the_results": {"notes": ["The states at the Fermi level are averaged over about 0.1 eV. The mesh of k-points doesn't resolve so few, so they and the Sommerfeld coefficient are only rough.", "Through its 3 P, La1 shares edges with 3 La, and corners with 9 La (La–P–La 94 to 174°). Through its 1 P and 3 N, La2 shares edges with 4 La, and corners with 6 La (La–N/P–La 97 to 168°). Through its 2 P and 1 N, La3 shares edges with 3 La, and corners with 7 La (La–N/P–La 92 to 174°). That count leaves out Sb.", "The formation energy is relative to double hcp La, rhombohedral Sb, black P (measured enthalpies usually start from red P or else from white P, which lies higher) and N₂ molecules.", "No lower state came from starting with parallel spins.", "Any gap is under 0.05 eV, as the valence and conduction bands touch or nearly do. They are at most 0.03 eV apart.", "With spin–orbit coupling any gap is at most 0.01 eV.", "Its bands, in r²SCAN+rVV10, touch or overlap only slightly, and that functional can close a real gap."], "on_the_method": {"known_error": "On compounds with a large volume per atom in our tests, it missed measured formation enthalpies by 0.06 eV per atom and volumes by 1.7% on average. Its competing phases and elements may have used any of our builds. Put on one zero, their energies agreed within 0.13 meV per atom in nine of ten, but about one magnetic run in fifty ended in another state."}}, "run_times": {"relaxation_and_ground_state": ["The learned potential PET-MAD, first guess at the structure, which DFT may not use (12 atoms): 10 s on 4 vCPUs (AMD EPYC).", "r²SCAN+rVV10 single point (12 atoms, 24 k-points, spin-polarised): 23 s on 4 vCPUs (Intel Xeon).", "r²SCAN+rVV10 single point, 4 runs (12 atoms): from 6 s (90 k-points, light settings) to 17 s (252 k-points) on 16 vCPUs (AMD EPYC), summing to 46 s.", "r²SCAN+rVV10 relaxation (12 atoms, 100 k-points, 7 steps): 22 s on 16 vCPUs (AMD EPYC).", "r²SCAN+rVV10 single point with band energies, 3 runs (12 atoms, 140 k-points): from 13 s (bands at 21 k-points) to 25 s (bands at 211 k-points) on 16 vCPUs (AMD EPYC), summing to 52 s.", "r²SCAN+rVV10 single point with density of states (12 atoms, 48 k-points, 384-point k-mesh for the density of states): 21 s on 16 vCPUs (AMD EPYC).", "r²SCAN+rVV10+SOC single point with density of states (12 atoms, 48 k-points, 384-point k-mesh for the density of states): 3.6 min on 16 vCPUs (AMD EPYC).", "r²SCAN+rVV10+SOC single point with band energies (12 atoms, 48 k-points, bands at 14 k-points): 27 s on 16 vCPUs (AMD EPYC).", "Together these used 1.7 vCPU-hours."]}}